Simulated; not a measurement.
{"formula": "BiIn2Se4", "space_group": "Imma", "property": "relaxed structure and formation energy", "method": {"name": "r²SCAN+rVV10", "program": "dft", "known_error": "On compounds with a large volume per atom in our tests, it missed measured formation enthalpies by 0.06 eV per atom and volumes by 1.7% on average. Its competing phases and elements may have used any of our builds. Put on one zero, their energies agreed within 0.13 meV per atom in nine of ten, but about one magnetic run in fifty ended in another state."}, "notes": ["A learned potential took the relaxation's first steps, and DFT finished it. No distortion of lower symmetry was looked for, except any that an order of spins or orbitals brings, so the crystal may be unstable against one.", "The values with spin–orbit coupling rest on a further run, with no atom moved. All the others leave it out. In our tests on four compounds of Pb, formation energies lay 0.12 eV per atom below measured enthalpies on average without the coupling, and 0.03 below with it.", "The hull is built from a list of measured and predicted phases of these elements, in the same method. Most of those were relaxed by a learned potential and then loosely by DFT, which in a few left the potential's cell as it was.", "Without spin–orbit coupling, which lowers free atoms of Tl, Pb, Bi and Po, the cohesive energy is too high.", "The states at the Fermi level are averaged over about 0.1 eV.", "A label such as In1 counts that element's sites, in the structure's order.", "The formation energy is relative to rhombohedral Bi, fcc In and trigonal Se."], "values": {"formation_energy_eV_per_atom": -0.507, "energy_above_hull_meV_per_atom": 87, "cohesive_energy_eV_per_atom": 3.17, "band_gap_eV": 0.0, "states_at_fermi_level_per_eV_per_atom": 0.24, "unenhanced_sommerfeld_coefficient_mJ_per_K2_per_mol_of_atoms": 0.58, "density_g_per_cm3": 6.14, "volume_Å3_per_atom": 29.16, "magnetic_order": "none", "formation_energy_with_spin_orbit_eV_per_atom": -0.467, "band_gap_with_spin_orbit_eV": 0.0, "states_at_fermi_level_with_spin_orbit_per_eV_per_atom": 0.29, "dimensions_of_bonding": 3, "is_polar": false, "nearest_neighbours_Å": {"In–Se": 2.67, "Bi–Se": 2.94}, "neighbours": {"Bi": "6 Se at 2.94 Å [BiSe₆ octahedron, angles 85 to 95°]", "In1": "6 Se (4 at 2.81 and 2 at 2.82 Å) [InSe₆ octahedron, angles 86 to 94°]", "In2": "4 Se (2 at 2.67 and 2 at 2.68 Å) [InSe₄ tetrahedron, angles 102 to 118°]", "Se1": "3 In (1 at 2.67 and 2 at 2.81 Å) and 1 Bi at 2.94 Å", "Se2": "2 In at 2.68 and 2.82 Å and 2 Bi at 2.94 Å"}, "lowest_mixture_of_other_formulas": [{"formula": "In2Se3", "space_group": "I4_1/amd", "share_of_atoms": 0.625, "formation_energy_eV_per_atom": -0.674, "structure_is_by_analogy": true}, {"formula": "Bi2Se3", "space_group": "R-3m", "share_of_atoms": 0.268, "formation_energy_eV_per_atom": -0.439, "structure_is_from": "the Materials Project"}, {"formula": "BiInSe", "space_group": "Pnma", "share_of_atoms": 0.107, "formation_energy_eV_per_atom": -0.452, "structure_is_by_analogy": true}], "energy_above_that_mixture_meV_per_atom": 81}, "structure": {"cell": {"a": 8.259, "b": 8.392, "c": 11.779}, "sites": [["Bi", "4a", 0, 0, 0], ["In", "4c", 0.25, 0.25, 0.25], ["In", "4e", 0, 0.25, 0.6334], ["Se", "8h", 0, 0.0226, 0.2491], ["Se", "8i", 0.2488, 0.25, 0.0105]], "relaxed_in": "r²SCAN+rVV10", "before_relaxation": {"source": "a calculated one from the Alexandria database", "space_group": "Imma", "cell": {"a": 8.37, "b": 8.539, "c": 11.951}, "sites": [["Bi", "4a", 0, 0, 0], ["In", "4c", 0.25, 0.25, 0.25], ["In", "4e", 0, 0.25, 0.6341], ["Se", "8h", 0, 0.0242, 0.2482], ["Se", "8i", 0.2465, 0.25, 0.0106]]}}, "notes_on_the_results": {"notes": ["Through its 6 Se, Bi shares edges with 2 Bi and 4 In, and corners with 6 In. Through its 6 Se, In1 shares edges with 4 Bi and 2 In, and corners with 6 In (In–Se–In 125 to 129°). Through its 4 Se, In2 shares corners with 6 Bi and 6 In (In–Se–In 125 to 129°).", "The crystal lies 87 meV per atom above another structure of this formula, one built by analogy with a form of BiGa₂Se₄, in space group P4/nnc. That structure has a formation energy of −0.594 eV per atom and 29.9 Å³ per atom, and is listed with 28 atoms in its primitive cell. On its own mesh of k-points, that structure's gap is 2.0 eV in r²SCAN+rVV10.", "No moments survive from a start with parallel spins."]}, "run_times": {"relaxation_and_ground_state": ["The learned potential PET-MAD, first guess at the structure, which DFT may not use (14 atoms): 11 s on 4 vCPUs (Intel Xeon).", "r²SCAN+rVV10 single point, 4 runs (14 atoms): from 10 s (72 k-points, light settings) to 54 s (6×6×6 k-mesh) on 4 vCPUs, summing to 94 s.", "r²SCAN+rVV10 relaxation (14 atoms, 5×5×5 k-mesh, 4 steps): 31 s on 4 vCPUs (Intel Xeon 6975P-C).", "r²SCAN+rVV10 single point with band energies (14 atoms, 5×5×5 k-mesh, bands at 95 k-points): 1.7 min on 4 vCPUs (Intel Xeon Platinum 8259CL).", "r²SCAN+rVV10 single point with density of states (14 atoms, 48 k-points, 384-point k-mesh for the density of states): 35 s on 4 vCPUs (Intel Xeon Platinum 8488C).", "r²SCAN+rVV10+SOC single point with density of states (14 atoms, 48 k-points, 384-point k-mesh for the density of states): 4 s on one H100 GPU.", "Together these used 18 vCPU-minutes and 4 s of an H100."]}}